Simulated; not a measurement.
{"formula": "La5Si3O", "space_group": "I4/mcm", "property": "Bader charges", "method": {"name": "r²SCAN, with Bader's analysis of the density", "program": "our DFT code", "known_error": "In our tests on over 100 crystals, our DFT code's and VASP's mean charges of an element differed by 0.01 e in the median, and by about 0.3 e at most, in perchlorates, where our DFT code's match a calculation with all the electrons."}, "notes": ["Sites are numbered by element in the order of the structure's list, and are given only where an element's atoms differ by 0.05 e or more.", "A Bader charge is not an oxidation state: in a salt it's usually smaller, and in an alloy it also counts how the atoms share the space.", "Our own script averages the atoms' charges, and gives any maximum of the density on a bond between two like atoms of a non-metal or metalloid to those atoms.", "Electrons between the atoms, as in an electride, count as an atom's unless the density has a maximum there."], "caution": "The crystal's structure or ground state is in some doubt; see the notes after the results.", "values": {"mean_charges_e": {"La": 1.35, "Si": -1.79, "O": -1.39}, "charges_of_unlike_sites_e": {"La1": 1.13, "La2": 1.41, "Si1": -2.05, "Si2": -1.66}, "mean_basin_volumes_Å3": {"La": 24.4, "Si": 33.0, "O": 14.2}}, "structure": {"cell": {"a": 8.116, "c": 14.296}, "sites": [["La", "4c", 0, 0, 0], ["La", "16l", 0.1638, 0.6638, 0.1478], ["Si", "4a", 0, 0, 0.25], ["Si", "8h", 0.3824, 0.8824, 0], ["O", "4b", 0, 0.5, 0.25]], "relaxed_in": "r²SCAN", "starting_structure": "a calculated one from the Alexandria database"}, "ground_state": {"method": "r²SCAN", "program": "our DFT code", "energy_above_hull_meV_per_atom": 18, "magnetic_order": "ferromagnetic"}, "notes_on_the_results": {"notes": ["The remaining notes are on the crystal's structure and ground state.", "DFT often gives a metal weak moments that the real one lacks, so this one's may not be real."]}, "run_times": {"this_property": ["Our DFT code, r²SCAN single point with Bader charges (18 atoms, 6×6×6 k-mesh, spin-polarised): 45 s on 16 vCPUs (AMD EPYC)."]}}